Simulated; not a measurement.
{"step": "a step that breaks Si171–O203 and H262–H263 and forms Zr5–O95, Si163–H262 and O203–H263, which the search gave in place of Si–O + H₂ → Si–H + H–O", "site": "one of the stack's own Si–O bonds", "place": "0.1 Å into the amorphous SiO₂ from interface 2, orthorhombic Hf₀.₅Zr₀.₅O₂(100) over amorphous SiO₂", "stack": "orthorhombic Hf₀.₅Zr₀.₅O₂(100) on amorphous SiO₂", "model": "The clean cell has 261 atoms and is 11.3 × 11.3 Å in the plane. It repeats 13 Å of orthorhombic Hf₀.₅Zr₀.₅O₂ and 13 Å of amorphous SiO₂, with no vacuum. The periodic stack has 13 Å of orthorhombic Hf₀.₅Zr₀.₅O₂(100), at its own lattice, and 13 Å of amorphous SiO₂, with two abrupt interfaces and no hydrogen. The crystal's longest axis is normal to the interfaces, so it is polarised along them, and not across them. The glass was melted and quenched between the crystal's faces, with springs to keep the crystal whole, on the learned potential NEP89, and then annealed on the learned potential PET-MAD, while a restraint kept the layers from polarising along the normal. This one was chosen from 8 that r²SCAN relaxed, by their energies, gaps, built-in fields and odd coordinations. It was made with Hf, of which Zr then replaced half, in an ordered pattern. r²SCAN aged it by keeping whichever of 252 local disturbances lowered it, and relaxed its atoms and its period. It is one model of many possible local structures.", "method": "Plane-wave PAW DFT in our DFT code, with waves that fade out about a cutoff of 510 eV and end at 561, the one k-point (¼, ¼, ¼) and 0.01 eV of Gaussian smearing. A model of springs sketched routes for this step, with its possible partners and the sides from which they meet. PET-MAD and another learned potential followed those, and proposed 1 route. The meta-GGA r²SCAN took a single point at each one's top, and relaxed the ends of each, with all atoms free in a fixed lattice. It ran a climbing-image nudged elastic band of five inner images on 1 of them. The screened hybrid HSE06 then relaxed that route's ends and band again. The values in the double range-separated hybrid HISS are single points on HSE06's structures. The values in r²SCAN+rVV10 and the GGA RPBE are single points on r²SCAN's structures. The periodic images of each stage's fitted dipole are removed by this study's own model of layered dielectrics. Every functional's start, top and end were solved with a search for lower electronic states. This is one step at one site of one model, and another mechanism can be lower. The energies have no vibrations, tunnelling or temperature.", "known_errors": "Against 10 measured activation energies of H₂'s reaction with dangling bonds and of the H's loss, with zero-point terms, HSE06 was 0.35 eV off on average (16% of their size). That missed our marks, but beat predicting no change between like cases. The others' mean misses were: HISS 0.36 eV (17%), r²SCAN 0.39 eV (18%). At the Si and Ge of a channel, its barriers counted from H₂ in the gas were on average 0.33 eV too low (21%), and its energies to free an H atom 0.48 eV too high (18%). Some of the measured barriers count from H₂ dissolved in the oxide, which could move that first error by 0.1 eV (6%) either way. Those are all in Si, SiGe, SiC or SiO₂, and no other material's, passivant's or step's energy was checked. In 162 cases drawn at random, a wider search from another seed found a top over 0.1 eV lower in r²SCAN for 11, by up to 1.05 eV (65% of its barrier). In 124 cases, VASP's r²SCAN barrier on the same structures differed by 0.01 eV on average (0.9%).", "notes": ["The path was begun for the named step, so a more direct one between these ends can be much lower.", "In HSE06 and r²SCAN the step between the relaxed ends differs from its name, as Si163–H262 also forms and Si171–H262 is parted at both ends.", "In HSE06 and r²SCAN no part of the molecule ends on the bond's own Si171."], "conventions": "The reaction energy is the end's less the start's. Each is this route's own local minimum, with the reactants or the products side by side, and their lowest form can lie well under it. Atoms keep their numbers in the clean stack, but for added ones and the site's own H, which follow those, and z runs across the layers. Each near atom is given in one periodic image, so a bond may cross the cell's edge. An IAO charge is an atom's charge in our DFT code's intrinsic atomic orbitals.", "bonds_in_HSE06": {"broken": ["Si171–O203", "H262–H263"], "formed": ["Zr5–O95", "Si163–H262", "O203–H263"]}, "barrier_eV": {"HSE06": 2.67, "HISS": 2.74, "r²SCAN": 2.64, "r²SCAN+rVV10": 2.63, "RPBE": 2.85}, "reverse_barrier_eV": {"HSE06": 0.84, "HISS": 0.89, "r²SCAN": 0.76, "r²SCAN+rVV10": 0.75, "RPBE": 0.82}, "reaction_energy_eV": {"HSE06": 1.84, "HISS": 1.85, "r²SCAN": 1.88, "r²SCAN+rVV10": 1.87, "RPBE": 2.02}, "eV over the neutral site alone and H₂ in the gas": {"start": {"HSE06": -0.02, "HISS": -0.03, "r²SCAN": -0.05, "r²SCAN+rVV10": -0.14, "RPBE": 0.05}, "top": {"HSE06": 2.66, "HISS": 2.71, "r²SCAN": 2.59, "r²SCAN+rVV10": 2.49, "RPBE": 2.9}, "end": {"HSE06": 1.82, "HISS": 1.82, "r²SCAN": 1.83, "r²SCAN+rVV10": 1.73, "RPBE": 2.08}}, "agreement_of_the_functionals": {"spread_of_the_barrier": "0.22 eV, or 8% of HSE06's barrier", "all_give_the_reaction_energy_one_sign": true}, "paths": {"HSE06": {"distance_along_it_angstrom": [0.0, 0.7, 1.38, 3.54, 5.41, 7.31, 9.78], "uncorrected_energy_eV": [0.0, 0.01, 0.01, 0.35, 1.09, 2.69, 1.86], "lengths_angstrom": {"Zr5–O95": [3.07, 3.07, 3.07, 3.06, 2.69, 2.42, 2.73], "Si163–H262": [3.85, 3.56, 3.79, 2.96, 2.58, 1.65, 1.48], "Si171–O203": [1.74, 1.74, 1.74, 1.74, 2.4, 2.65, 2.72], "Si171–H262": [3.63, 3.85, 3.82, 3.01, 2.94, 2.75, 3.41], "O203–H263": [5.14, 5.04, 4.78, 3.62, 2.58, 1.13, 1.03], "H262–H263": [0.75, 0.74, 0.75, 0.74, 0.74, 1.1, 3.31]}}, "r²SCAN": {"distance_along_it_angstrom": [0.0, 1.73, 3.48, 5.02, 6.84, 8.22, 9.49], "uncorrected_energy_eV": [0.0, 0.1, 0.49, 1.05, 2.65, 2.23, 1.91], "lengths_angstrom": {"Zr5–O95": [3.12, 3.11, 3.08, 2.73, 2.44, 2.58, 2.79], "Si163–H262": [3.87, 3.21, 2.77, 2.58, 1.62, 1.49, 1.48], "Si171–O203": [1.74, 1.74, 1.75, 2.58, 2.69, 2.77, 2.75], "Si171–H262": [3.63, 3.27, 2.84, 2.94, 2.75, 3.03, 3.4], "O203–H263": [5.14, 4.29, 3.19, 2.51, 1.1, 0.99, 1.04], "H262–H263": [0.74, 0.74, 0.74, 0.73, 1.15, 2.48, 3.32]}}}, "hydrogen's_vibrations_in_r²SCAN": {"moving_atoms_with_all_others_held": ["H262", "H263"], "harmonic_modes_per_cm": {"start": [60, 118, 137, 206, 250, 4394], "top": [825, 1045, 1184, 1345, 1579, 1802], "end": [646, 1102, 1137, 1343, 2174, 2257], "H₂ in the gas": [4437]}, "note": "The top's unstable mode needs atoms that are held here, so it isn't among these, and the top's zero-point term keeps a mode too many.", "zero_point_energy_to_add_eV": {"barrier": {"H": 0.162, "D": 0.115}, "top_over_H₂_in_the_gas": {"H": 0.21, "D": 0.15}, "reverse_barrier": {"H": -0.054, "D": -0.038}, "reaction_energy": {"H": 0.217, "D": 0.153}}}, "rates": {"about": "Estimates as (kT/h) exp(−barrier/kT), with any zero-point term above, and with no entropy or tunnelling. They are for atoms that already lie as at that end, so the supply of a reactant isn't in them. A barrier under 0.15 eV has none, nor has a path with no top between its ends, or an end that is held or that lies over a dip. The isotope ratio is from the harmonic partition functions of the modes above. An error of 0.1 eV is a factor of 18 at 125 °C, and of 6 at 400 °C.", "forward at 125 °C": {"log10_per_second": {"HSE06": -22.9, "HISS": -23.8, "r²SCAN": -22.5, "r²SCAN+rVV10": -22.4, "RPBE": -25.2}, "spread_in_decades": 2.8, "rate_over_that_with_D_for_every_moving_H": 0.8}, "forward at 400 °C": {"log10_per_second": {"HSE06": -8.1, "HISS": -8.6, "r²SCAN": -7.8, "r²SCAN+rVV10": -7.8, "RPBE": -9.4}, "spread_in_decades": 1.6, "rate_over_that_with_D_for_every_moving_H": 1.1}, "reverse at 125 °C": {"log10_per_second": {"HSE06": 3.0, "HISS": 2.3, "r²SCAN": 4.0, "r²SCAN+rVV10": 4.1, "RPBE": 3.2}, "spread_in_decades": 1.8, "rate_over_that_with_D_for_every_moving_H": 1.6}, "reverse at 400 °C": {"log10_per_second": {"HSE06": 7.3, "HISS": 6.9, "r²SCAN": 7.9, "r²SCAN+rVV10": 7.9, "RPBE": 7.4}, "spread_in_decades": 1.0, "rate_over_that_with_D_for_every_moving_H": 1.3}}, "electrons_in_HSE06": {"gap of orthorhombic Hf₀.₅Zr₀.₅O₂, eV": 5.57, "start": {"iao_charges": {"H262": 0.02, "H263": -0.02, "Si171": 1.72, "O203": -0.8}}, "top": {"iao_charges": {"H262": -0.24, "H263": 0.28, "Si171": 1.75, "O203": -0.72}, "localised orbitals over the valence edge of orthorhombic Hf₀.₅Zr₀.₅O₂": [{"eV": 0.1, "spin": "both", "filling": 1.0, "largest_shares": {"O203": 0.22, "O230": 0.17, "O216": 0.13, "O136": 0.07}}, {"eV": 1.11, "spin": "both", "filling": 1.0, "largest_shares": {"H262": 0.38, "O212": 0.15, "O257": 0.1, "O203": 0.1}}]}, "end": {"iao_charges": {"H262": -0.2, "H263": 0.36, "Si171": 1.73, "O203": -0.71}, "localised orbitals over the valence edge of orthorhombic Hf₀.₅Zr₀.₅O₂": [{"eV": 1.11, "spin": "both", "filling": 1.0, "largest_shares": {"H262": 0.34, "O131": 0.3, "O212": 0.19}}]}}, "ends_in_HSE06": {"start": [{"atom": "H262", "bonds_angstrom": {"H263": 0.745}}, {"atom": "H263", "bonds_angstrom": {"H262": 0.745}}, {"atom": "Si171", "bonds_angstrom": {"O212": 1.636, "O144": 1.725, "O251": 1.731, "O150": 1.731, "O203": 1.741}}, {"atom": "O203", "bonds_angstrom": {"Si171": 1.741, "Zr5": 2.047, "Hf10": 2.057}, "bond_angles_degrees": [104.3, 106.9, 134.9]}], "end": [{"atom": "H262", "bonds_angstrom": {"Si163": 1.476}}, {"atom": "H263", "bonds_angstrom": {"O203": 1.028}}, {"atom": "Si171", "bonds_angstrom": {"O212": 1.556, "O144": 1.656, "O150": 1.657, "O251": 1.666}, "bond_angles_degrees": [92.2, 93.1, 111.5, 113.6, 114.2, 130.2]}, {"atom": "O203", "bonds_angstrom": {"H263": 1.028, "Zr5": 2.014, "Hf10": 2.039}, "bond_angles_degrees": [106.5, 119.4, 131.8]}]}, "near_atoms_in_HSE06_angstrom": {"start": {"H263": [-2.83, 2.68, -1.89], "H262": [-2.75, 2.02, -1.55], "O203": [-0.34, -0.66, 1.13], "O257": [0.93, -1.21, -1.19], "Si163": [-0.23, -0.81, -2.21], "O230": [1.99, 1.03, 0.13], "O144": [-2.3, 0.54, 0.83], "Si153": [2.15, -0.5, -0.37], "Si171": [-1.8, -1.0, 0.24], "Zr5": [-0.7, 1.15, 2.02], "O212": [-1.59, -0.67, -1.35], "O150": [-1.31, -2.64, 0.49], "O249": [-0.79, 2.81, 0.87], "O216": [2.19, -1.44, 0.97], "Hf10": [0.41, -2.46, 1.77], "O131": [0.37, 0.5, -2.95], "O123": [1.17, 1.02, 2.7], "O142": [0.55, 3.47, -1.36], "O95": [0.02, -1.28, 3.74], "O146": [-0.51, -1.91, -3.37], "O251": [-3.35, -1.54, 0.79], "O116": [-2.09, 0.5, 3.37], "Hf7": [-3.77, -0.04, 2.21], "Zr1": [-2.88, -3.31, 1.77], "O204": [-0.13, 1.93, -4.98], "O258": [-3.87, 5.32, -1.25], "O221": [-3.96, 4.78, -3.77]}, "top, those over 0.1 Å from the start": {"H263": [0.0, 0.0, 0.0], "H262": [-0.26, 0.55, -0.92], "O203": [0.16, -0.46, 1.01], "O257": [1.02, -1.33, -1.31], "Si163": [-0.24, -0.61, -2.09], "O230": [2.23, 0.89, 0.01], "O144": [-2.2, 0.24, 0.93], "Si153": [2.27, -0.65, -0.53], "Si171": [-2.22, -1.13, 0.03], "Zr5": [-0.65, 0.95, 2.21], "O212": [-1.82, -0.93, -1.49], "O150": [-1.38, -2.39, 0.68], "O249": [-0.71, 2.61, 0.98], "O216": [2.37, -1.6, 0.8], "Hf10": [0.52, -2.36, 1.75], "O131": [0.51, 0.58, -2.99], "O123": [1.27, 1.19, 2.75], "O142": [0.55, 3.35, -1.32], "O95": [-0.13, -0.97, 3.58], "O146": [-0.51, -1.69, -3.36], "O251": [-3.66, -1.63, 0.67], "O116": [-2.26, 0.51, 3.42], "O204": [-0.09, 1.9, -5.08], "O221": [-3.96, 4.69, -3.73]}, "end, those over 0.1 Å from the start": {"H263": [0.2, -0.65, 0.23], "H262": [-1.1, 1.0, -2.34], "O203": [0.14, -0.61, 1.25], "O257": [0.66, -0.75, -1.09], "Si163": [-0.4, -0.3, -2.36], "O230": [2.16, 1.07, 0.14], "O144": [-2.19, 0.21, 0.9], "Si153": [2.18, -0.41, -0.54], "Si171": [-2.21, -1.19, 0.02], "Zr5": [-0.68, 1.0, 2.15], "O212": [-1.8, -1.0, -1.46], "O150": [-1.39, -2.45, 0.72], "O249": [-0.73, 2.63, 0.94], "O216": [2.36, -1.53, 0.65], "Hf10": [0.5, -2.5, 1.92], "O131": [1.03, 0.42, -3.12], "O123": [1.21, 1.16, 2.79], "O142": [0.6, 3.36, -1.3], "O95": [-0.08, -1.14, 3.73], "O146": [-0.62, -1.43, -3.56], "O251": [-3.67, -1.66, 0.69], "O116": [-2.22, 0.47, 3.4], "Hf7": [-3.85, -0.12, 2.21]}}, "run_times": ["r²SCAN relaxation in our DFT code (261 atoms): 148 s on 16 vCPUs (AMD EPYC).", "r²SCAN single point with a search for lower states in our DFT code, 4 runs (261 to 263 atoms): 239 to 1,585 s each on 16 vCPUs (AMD EPYC, Intel Xeon).", "sketches of the reaction's routes from a model of springs: 5 s on 2 vCPUs (AMD EPYC).", "searches for saddles and their ends with a learned potential, and not DFT (263 atoms): 24 s on one shared H100.", "search of the reaction's routes with the learned potential PET-MAD (263 atoms): 1,064 s on 16 vCPUs (Intel Xeon).", "r²SCAN single point in our DFT code (263 atoms): 248 s on 16 vCPUs (Intel Xeon).", "r²SCAN relaxation of a reaction's end in our DFT code (263 atoms): 20 s on one H100.", "r²SCAN relaxation of a reaction's end in our DFT code (263 atoms): 505 s on 16 vCPUs (AMD EPYC).", "r²SCAN elastic band in our DFT code (263 atoms): 2,962 s on 16 vCPUs (Intel Xeon).", "HSE06 relaxation in our DFT code (261 atoms): 552 s on 16 vCPUs (AMD EPYC).", "HSE06 single point with a search for lower states in our DFT code (261 atoms): 51 s on one H200.", "HSE06 relaxation of a reaction's end in our DFT code, 2 runs (263 atoms): 1,085 to 2,918 s each on 16 vCPUs (Intel Xeon).", "HSE06 elastic band in our DFT code (263 atoms): 7,105 s on 32 vCPUs (Intel Xeon).", "HSE06 single point with a search for lower states in our DFT code, 3 runs (263 atoms): 1,596 to 3,006 s each on 32 vCPUs (AMD EPYC, Intel Xeon).", "HISS single point with a search for lower states in our DFT code, 3 runs (263 atoms): 1,206 to 3,126 s each on 32 vCPUs (AMD EPYC, Intel Xeon).", "HISS single point with a search for lower states in our DFT code (261 atoms): 76 s on one H100.", "RPBE single point with a search for lower states in our DFT code, 4 runs (261 to 263 atoms): 132 to 204 s each on 16 vCPUs (AMD EPYC, Intel Xeon).", "r²SCAN+rVV10 single point with a search for lower states in our DFT code, 4 runs (261 to 263 atoms): 200 to 335 s each on 16 vCPUs (AMD EPYC, Intel Xeon).", "r²SCAN displacements of hydrogen in our DFT code, 3 runs (263 atoms): 398 to 828 s each on 16 vCPUs (AMD EPYC, Intel Xeon)."]}